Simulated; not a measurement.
{"formula": "K2GeF6", "space_group": "P-3m1", "property": "dielectric response", "method": {"name": "r²SCAN perturbation theory, at 0 K", "program": "dft", "known_error": "In our tests against measurements, in r²SCAN, electronic permittivities of main-group and closed-shell compounds were typically 4% too high (65 crystals), and static ones under 20 were 4% off (85, mostly measured at room temperature)."}, "notes": ["The indices and the reflectance, at normal incidence, hold well below the gap and above the vibrations, and the polarisability is by Clausius and Mossotti's relation. A single permittivity is a mean over directions, and the single index and the reflectance follow from the mean electronic permittivity. The principal indices are listed lowest first, and the birefringence is their spread.", "Tensors have x along a and y in the plane of a and b, and a Born tensor is that of the atom at its site's listed position, with a row for each direction of the field.", "The listed frequencies are harmonic, at Γ and transverse, with each degenerate set given once. Stability away from Γ wasn't calculated.", "The remaining notes are on the crystal's structure and ground state.", "The gap of a halide in r²SCAN is typically 25 to 35% too narrow, by our tests."], "structure": {"cell": {"a": 5.61, "c": 4.614}, "sites": [["K", "2d", "1/3", "2/3", 0.2991], ["Ge", "1a", 0, 0, 0], ["F", "6i", 0.1539, 0.8461, 0.7805]], "relaxed_in": "r²SCAN", "starting_structure": "a measured one from the Crystallography Open Database"}, "values": {"static_permittivity": 6.28, "electronic_permittivity": 2.03, "ionic_permittivity": 4.26, "refractive_index": 1.42, "principal_refractive_indices": [1.416, 1.428, 1.428], "birefringence": 0.012, "reflectance_below_the_gap": 0.031, "electronic_polarisability_Å3_per_formula_unit": 7.66, "static_permittivity_tensor": [[5.68, 0, 0], [0, 5.68, 0], [0, 0, 7.48]], "electronic_permittivity_tensor": [[2.04, 0, 0], [0, 2.04, 0], [0, 0, 2.0]], "born_charges_e": [{"site": "K", "mean": 1.21, "tensor": [[1.23, 0, 0], [0, 1.23, 0], [0, 0, 1.18]]}, {"site": "Ge", "mean": 3.42, "tensor": [[3.44, 0, 0], [0, 3.44, 0], [0, 0, 3.37]]}, {"site": "F", "mean": -0.97, "tensor": [[-1.06, 0.14, 0.24], [0.14, -0.9, -0.14], [0.25, -0.14, -0.95]]}], "infrared_active_frequencies_cm-1": [96, 135, 225, 308, 343, 583, 592], "permittivity_that_each_adds": [1.52, 1.89, 0.0, 0.19, 0.31, 0.11, 0.22], "other_optical_frequencies_cm-1": [86, 87, 103, 139, 238, 326, 331, 466, 611], "highest_polar_longitudinal_frequency_cm-1": 646}, "measured": ["The measured highest Raman-active phonon that isn't an LO mode is 630 cm⁻¹, by Raman scattering, on a powder (Butucelba, thesis, 1971).", "A measured frequency includes anharmonicity, which a harmonic one leaves out, and a mode that the measurement doesn't see can lie higher.", "Measured: refractive index 1.383 (single crystal, at 589 nm, in the basal plane).", "Measured: refractive index 1.381 (at 589 nm, least principal value)."], "ground_state": {"method": "r²SCAN", "program": "dft", "energy_above_hull_meV_per_atom": 0, "magnetic_order": "none"}, "notes_on_the_results": {"notes": ["Of the 4.26 that the ions add to the mean permittivity, 1.89 comes from the vibration at 135 cm⁻¹ (kinetic energy 70% K and 22% F) and 1.52 from that at 96 cm⁻¹ (70% K, 19% F and 11% Ge). The polar vibrations' mean frequency, weighted by what each adds and taken over inverse squares, is 124 cm⁻¹.", "The lowest optical vibration's kinetic energy is 96% F, and the highest one's 100% F.", "The structure's symmetry forbids piezoelectricity."]}, "run_times": {"this_property": ["r²SCAN DFPT Γ-point phonons, permittivity and Born charges with their ground state (9 atoms, 80 k-points, further k-points of its own for the field's response): 13 s on 16 vCPUs (AMD EPYC)."]}}